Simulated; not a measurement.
{"fragment": "cyclo[CH2CH2CH2CH2CH2]", "formula": "C5H10", "face": "C54-TiSi₂(111)", "about": "Part of a network of reactions for the thermal atomic layer deposition of TiSi2 on itself. The slab was cut from the crystal at rev-vdW-DF2's lattice (a = 4.805, b = 8.267, c = 8.541 Å), and is 6.9 Å thick, with its lowest 42% of atoms held and Si outermost. In rev-vdW-DF2 it had the lowest surface energy of 26 endings of 9 low-index faces that aren't polar, each in its smallest cell, at chemical potentials midway between those of the film's equilibria with its two neighbouring solids. In rev-vdW-DF2's tests of this slab with Cl, CO and an adatom, a finer k-mesh than the energies' moved an energy of adsorption by up to 0.01 eV (1.1%), a wider cell (where the site was the same) by 0.006 eV (0.5%), and more held layers by 0.04 eV (3.5%), where the percentages are of those energies' mean size. The film is taken to be this form of the crystal, though it may grow in another, or be amorphous.", "method": "Plane-wave PAW DFT. rev-vdW-DF2 made the structures and vibrations, from starts that learned potentials proposed, and r²SCAN+rVV10, optB88-vdW and RPBE are single points on those structures. optB88-vdW is close kin to rev-vdW-DF2, so their agreement shows little, and RPBE has no dispersion, so it binds large fragments too weakly. A star marks what is adsorbed. Each fragment is alone in its cell on a clean face, where a film that grows is crowded and rough. Energies are electronic, with no zero-point energy unless they say so. The slab is Ti24Si48, with its lowest 30 atoms held, in a cell of 1.36 nm² by 25 Å, with a dipole correction. Its k-mesh is 2×2 shifted for structures and 3×3 for energies, which are extrapolated from a Gaussian smearing of 0.2 eV. Each energy had a search for lower electronic states. rev-vdW-DF2's also tested for a magnet, and the other methods have spin only where it found one. Free molecules and solids were relaxed in rev-vdW-DF2 too, in cells and meshes of their own, and each method has one cutoff for them and the slab. Atoms count as bonded within 1.22 times the sum of their covalent radii plus 0.1 Å, and hollows of different stacking aren't told apart. Wavenumbers are with the slab held still, so by the reduced mass the stretch of a bond to one of its atoms is too low, by up to about half where that atom is much the lighter.", "search": "The learned potential PET-MAD relaxed 112 starts, which were made by docking it at random sites. It then tried 96 changes to the lowest. Another learned potential relaxed 144 more starts. DFT relaxed 5 of the proposed structures.", "known_errors": ["Against 9 binding energies of H, O and small molecules on Ru, Rh and Ir, derived from measurements, the mean absolute error was 0.33 eV (29% of the mean size) in rev-vdW-DF2, 0.49 (43%) in r²SCAN+rVV10, 0.33 (29%) in optB88-vdW and 0.29 (25%) in RPBE. In rev-vdW-DF2, all of them were too strong. RPBE's error is mostly that of NH₃ and two alkanes, which it binds too weakly or not at all. In rev-vdW-DF2, 7 differences between them of over 0.2 eV (0.61 on average) were 25% off, and 100% had the right sign. So rev-vdW-DF2 missed our pass mark (0.2 eV and 25%, with differences under 50% off and 85% right in sign). Trends between faces are barely tested. No measured case had a halogen, a precursor or a large ligand, or was on Mo or a compound.", "A random 75 early fragments were searched again, about three times as hard and from another seed. In rev-vdW-DF2 that found a state over 0.1 eV lower (3% of a mean formation energy) in 6 of them, by at most 0.8 eV. The larger ones among them had had about 50 to 65 starts on PET-MAD, where later ones have 112."], "adsorption_energy_eV": {"reaction": "cyclo[CH2CH2CH2CH2CH2](g) → cyclo[CH2CH2CH2CH2CH2]*", "rev-vdW-DF2": -0.41, "r²SCAN+rVV10": -0.41, "optB88-vdW": -0.5, "RPBE": 0.22, "range": "0.72 eV, 187% of their mean size (0.09 eV without RPBE)", "signs": "differ, but only by RPBE's"}, "formation_energy_eV": {"reaction": "5 CH4(g) → cyclo[CH2CH2CH2CH2CH2]* + 5 H2(g)", "rev-vdW-DF2": 3.05, "r²SCAN+rVV10": 3.52, "optB88-vdW": 2.98, "RPBE": 4.33, "range": "1.35 eV, 39% of their mean size (0.54 eV without RPBE)", "signs": "agree"}, "desorption": {"about": "Whole, by detailed balance with an ideal gas, assuming that every collision sticks with no barrier, on 15 sites a nm². It may react sooner. The adsorbate's atoms vibrate harmonically on a rigid slab, with imaginary modes and those under 50 cm⁻¹ raised to that, which understates the entropy of what is loosely bound.", "°C": [200, 300, 400], "rev-vdW-DF2_zero_point_change_on_adsorbing_eV": 0.0, "free_energy_of_adsorption_at_10_Pa_eV": {"rev-vdW-DF2": [0.74, 0.97, 1.19], "r²SCAN+rVV10": [0.74, 0.96, 1.19], "optB88-vdW": [0.65, 0.87, 1.1]}, "log10_rate_constant_per_s": {"rev-vdW-DF2": [11.9, 12.4, 12.8], "r²SCAN+rVV10": [11.8, 12.4, 12.8], "optB88-vdW": [10.9, 11.6, 12.1], "range": [1.0, 0.8, 0.7]}, "unbound_at_this_structure_or_too_weakly_bound_for_a_rate_in": ["RPBE"]}, "in_rev-vdW-DF2": {"bonded": "no bond to the slab", "bonds_to_the_slab_Å": "none, and the nearest contact is 3.04 Å", "own_bonds_Å": {"C1–C4": 1.54, "C4–C7": 1.53, "C7–C10": 1.53, "C1–C13": 1.55, "C10–C13": 1.55}, "bader_charge_e": -0.07, "bader_charges_e": {"C1": 0.03, "C4": 0.03, "C7": 0.04, "C10": 0.03, "C13": 0.03}, "work_function_eV": {"clean": 4.68, "with_it": 4.57}, "largest_move_of_a_slab_atom_Å": 0.02, "wavenumbers_cm-1": "22 38 50 53 70 80 89 269 534 601 741 797 843 870 884 893 938 968 1015 1027 1134 1162 1175 1195 1237 1262 1269 1285 1298 1299 1421 1432 1433 1435 1457 2861 2908 2927 2929 2940 2961 2965 2976 2982 2992", "structure_Å": "C1 0.00 0.00 3.29; H2 0.27 -0.37 4.30; H3 0.69 -0.48 2.58; C4 -1.47 -0.35 2.99; H5 -1.79 -1.30 3.44; H6 -1.62 -0.44 1.90; C7 -2.25 0.86 3.51; H8 -3.28 0.92 3.11; H9 -2.32 0.83 4.61; C10 -1.38 2.04 3.07; H11 -1.59 2.98 3.61; H12 -1.57 2.25 1.99; C13 0.08 1.55 3.25; H14 0.73 1.91 2.44; H15 0.51 1.94 4.19"}, "run_times": ["a search for a fragment's poses with the learned potential PET-MAD (87 atoms): 760 s on 16 vCPUs (AMD EPYC).", "relaxations with a learned potential, and not DFT (87 atoms): 8 s on one shared H100.", "rev-vdW-DF2 relaxation of a slab, 6 runs (72 to 87 atoms): 25 to 402 s each on 16 vCPUs (AMD EPYC).", "rev-vdW-DF2 single point on a slab, with a search for lower electronic states, 3 runs (72 to 87 atoms): 14 to 406 s each on 16 vCPUs (AMD EPYC).", "r²SCAN+rVV10 single point on a slab, with a search for lower electronic states, 2 runs (72 to 87 atoms): 85 to 161 s each on 16 vCPUs (AMD EPYC).", "optB88-vdW single point on a slab, with a search for lower electronic states, 2 runs (72 to 87 atoms): 27 to 86 s each on 16 vCPUs (AMD EPYC).", "RPBE single point on a slab, with a search for lower electronic states, 2 runs (72 to 87 atoms): 19 to 78 s each on 16 vCPUs (AMD EPYC).", "rev-vdW-DF2 force constants of an adsorbate by finite differences in the DFT code, 3 runs (87 atoms): 523 to 666 s each on 16 vCPUs (AMD EPYC, Intel Xeon)."]}